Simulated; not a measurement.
{"material": "amorphous Ti₉₂Hf₈ oxide", "family": "optical oxide films and glasses", "design": {"base": "Ti", "second": "Hf", "second_percent": 8, "third": null, "third_percent": 0, "fourth": null, "fourth_percent": 0}, "nominal_atomic_percent": {"Hf": 2.67, "O": 66.67, "Ti": 30.67}, "method": "The learned potential PET-MAD-S 1.6 cooled 6 melts of about 100 atoms (starting temperature 2800 to 3200 K) at 61 to 71 K/ps, with its pressure corrected to DFT's, to 45% of their starting temperature, and then to 300 K in a few ps. r²SCAN+rVV10 then relaxed each glass's atoms and volume at 0 K. Springs kept the hot anions from pairing. So fast a quench leaves more disorder than a real glass has, and the composition may really crystallise or unmix. VASP then calculated the cells in r²SCAN+rVV10 at one k-point, without spin. A cell counts as relaxed if no force is over 0.15 eV/Å. A learned potential proposes how the ions follow a strain or a field, and directions in which it slides are pinned. That can leave one cell's modulus a fifth too high. The moduli are Voigt's averages, an upper bound. Neighbours are counted within 1.32 times the cation's usual distance to its three nearest anions, and their means are over the cations. The mean bond length averages each kind of bond's median. The formation energy is from the elements' crystals and molecules, whose runs had their own cutoff and k-meshes, with no correction. The electrons' responses are plain r²SCAN's. The spectrum is of independent electrons on a finer mesh, with the empty bands raised by HSE06's shift. Tauc's line is fitted where α is 30,000 to 200,000 per cm, and no gap is given where it ends well below the cells' lowest transitions. The index is at 633 nm, from ε∞ in a finite field, with that spectrum's dispersion.", "check_against_measurements": {"summary": "Against measurements on dense films and bulk glasses of oxides and oxynitrides, this method's mean error, and its root-mean-square error in a change, were: density 1% low and 5% (45 cases); Young's modulus 18% low and 21% (29 cases); index 1% high and 3% (34 cases); dielectric constant κ 3% low and 37% (76 cases); Tauc gap 13% low and 23% (31 cases, and 1 with no value). Over amorphous materials of all sorts, they were 1% high and 2% for 50 bond lengths, and 1% high and 13% for 53 coordination numbers. No formation energy or thermal conductivity was compared.", "properties": {"density": {"bar": "met", "least_change_taken_as_resolved": "12%"}, "Young's modulus": {"bar": "missed, with an error in a change of 21% (23% among films), against a bar of 11% and 64% for predicting no change", "least_change_taken_as_resolved": "26%"}, "refractive index": {"bar": "missed, with an error in a change of 4.1% among films, against a bar of 3.5% and 19% for predicting no change", "least_change_taken_as_resolved": "7%"}, "dielectric constant κ": {"bar": "missed, with an error in a change of 37% (45% among films), against a bar of 15% and 90% for predicting no change", "least_change_taken_as_resolved": "57%"}, "Tauc gap": {"bar": "missed, with an error in a change of 23%, against a bar of 9% and 39% for predicting no change", "least_change_taken_as_resolved": "26%"}, "mean bond length": {"bar": "missed, with an error in a change of 2.7% among films, against a bar of 2% and 22% for predicting no change", "least_change_taken_as_resolved": "4%"}, "mean coordination number": {"bar": "missed, with an error in a change of 13% (15% among films), against a bar of 10% and 69% for predicting no change", "least_change_taken_as_resolved": "17%"}}}, "density_g_per_cm3": {"mean": 4.391, "standard_error": 0.056, "cells": 6}, "youngs_modulus_gpa": {"mean": 118.553, "standard_error": 2.859, "cells": 6}, "refractive_index": {"mean": 2.399, "standard_error": 0.011, "cells": 4}, "static_dielectric_constant": {"mean": 30.239, "standard_error": 1.351, "cells": 4}, "tauc_gap_ev": {"mean": 3.977, "standard_error": 0.058, "cells": 4}, "mean_coordination": {"mean": 5.76, "standard_error": 0.024, "cells": 6}, "mean_bond_length_angstrom": {"mean": 1.958, "standard_error": 0.003, "cells": 6}, "formation_energy_ev_per_atom": {"mean": -3.317, "standard_error": 0.004, "cells": 6}, "reuss_lower_bound_on_youngs_modulus_gpa": 102.984, "neighbours": {"Hf": {"O": {"number": 6.688, "median_distance_angstrom": 2.121}}, "O": {"Hf": {"number": 0.268, "median_distance_angstrom": 2.121}, "Ti": {"number": 2.612, "median_distance_angstrom": 1.941}}, "Ti": {"O": {"number": 5.679, "median_distance_angstrom": 1.941}}}, "spectrum": {"note": "Near and below the gap it includes the defect states that so fast a quench leaves.", "photon_energy_ev": [3.0, 3.5, 4.0, 4.5, 5.0, 5.5, 6.0, 6.5, 7.0], "epsilon_2": [0.0, 0.0, 0.063, 1.34, 4.547, 6.821, 7.111, 6.766, 6.186]}, "notes_on_the_results": {"remarks": ["HSE06's highest filled and lowest empty levels at Γ, which may be a defect's, lie 3.90, 4.20, 3.87, 4.08 eV apart in the cells. It puts the six levels on each side of the gap 1.18 eV further apart, on average, than r²SCAN does.", "Tauc's line is fitted to the cells' mean r²SCAN spectrum of independent electrons, raised by that much, where α is 30,000 to 200,000 cm⁻¹. α first reaches 10,000 cm⁻¹ at 4.15 eV and 100,000 cm⁻¹ at 4.55 eV.", "The cells' own indices are 2.381, 2.382, 2.404, 2.429, and those cells' mean density is 4.392 g/cm³."]}, "run_times": ["melt and quench on the learned potential PET-MAD-S 1.6 (with VASP's single points, to correct its pressure), 6 runs (99 to 102 atoms): 7,616 to 8,201 s each on 4 vCPUs (AMD EPYC).", "r²SCAN+rVV10 relaxation in VASP, 6 runs (99 to 102 atoms): 406 to 2,231 s each on 16 vCPUs (AMD EPYC).", "r²SCAN response to a field in VASP, 4 runs (99 to 102 atoms): 1,002 to 2,560 s each on 16 vCPUs (AMD EPYC, Intel Xeon).", "r²SCAN+rVV10 force constants in VASP, 4 runs (99 to 102 atoms): 682 to 906 s each on 16 vCPUs (AMD EPYC, Intel Xeon).", "r²SCAN+rVV10 elastic constants in VASP, 6 runs (99 to 102 atoms): 936 to 3,111 s each on 16 vCPUs (AMD EPYC, Intel Xeon).", "HSE06 levels in VASP, 4 runs (99 to 102 atoms): 179 to 318 s each on 16 vCPUs (AMD EPYC, Intel Xeon).", "r²SCAN optical spectrum in VASP, 4 runs (99 to 102 atoms): 873 to 1,108 s each on 16 vCPUs (AMD EPYC)."]}